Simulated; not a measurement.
{"formula": "Nb3Fe3N", "space_group": "Fd-3m", "property": "relaxed structure and formation energy", "method": {"name": "r²SCAN", "program": "dft", "known_error": "On magnetic metals in our tests, it missed measured formation enthalpies by 0.08 eV per atom and volumes by 2% on average. Its competing phases and elements may have used one too. Put on one zero, their energies agreed within 0.13 meV per atom in nine of ten, but about one magnetic run in fifty ended in another state."}, "notes": ["A learned potential took the relaxation's first steps, and DFT finished it. No distortion of lower symmetry was looked for, except any that an order of spins or orbitals brings, so the crystal may be unstable against one.", "The hull is built from a list of measured and predicted phases of these elements, in the same method. Most of those were relaxed by a learned potential and then loosely by DFT, which in a few left the potential's cell as it was.", "In our tests the cohesive energies of 22 transition metals missed by 0.4 eV per atom on average, and a compound carries its elements' errors in proportion.", "The states at the Fermi level are averaged over about 0.1 eV.", "A label such as Fe1 counts that element's sites, in the structure's order.", "The formation energy is relative to bcc Nb, ferromagnetic bcc Fe and N₂ molecules.", "Our list of phases has no other structure of this formula, so none was compared.", "r²SCAN can give a metal moments that are too large, or that the real one lacks, and can choose the wrong order."], "structure": {"origin_choice": 2, "cell": {"a": 11.442}, "sites": [["Nb", "48f", 0.4348, 0.125, 0.125], ["Fe", "16c", 0, 0, 0], ["Fe", "32e", 0.2048, 0.2048, 0.2048], ["N", "16d", 0.5, 0.5, 0.5]], "relaxed_in": "r²SCAN", "before_relaxation": {"source": "a calculated one from the Materials Project", "space_group": "Fd-3m", "origin_choice": 2, "cell": {"a": 11.297}, "sites": [["Nb", "48f", 0.426, 0.125, 0.125], ["Fe", "16c", 0, 0, 0], ["Fe", "32e", 0.2003, 0.2003, 0.2003], ["N", "16d", 0.5, 0.5, 0.5]]}}, "values": {"formation_energy_eV_per_atom": -0.48, "energy_above_hull_meV_per_atom": 0, "cohesive_energy_eV_per_atom": 5.92, "band_gap_eV": 0.0, "states_at_fermi_level_per_eV_per_atom": 0.43, "unenhanced_sommerfeld_coefficient_mJ_per_K2_per_mol_of_atoms": 1.01, "density_g_per_cm3": 8.16, "volume_Å3_per_atom": 13.37, "magnetic_order": "ferromagnetic", "kind_of_order_is_decided_in_this_method": true, "net_moment_μB_per_formula_unit": 7.0, "dimensions_of_bonding": 3, "is_polar": false, "nearest_neighbours_Å": {"Nb–N": 2.16, "Fe–Fe": 2.45}, "neighbours": {"Nb": "2 N at 2.16 Å (140° apart), 6 Fe (2 at 2.76 and 4 at 2.93 Å) and 8 Nb (4 at 3.02 and 4 at 3.08 Å)", "Fe1": "6 Fe at 2.45 Å and 6 Nb at 2.93 Å [icosahedron]", "Fe2": "6 Fe (3 at 2.45 and 3 at 2.58 Å) and 6 Nb (3 at 2.76 and 3 at 2.93 Å) [icosahedron]", "N": "6 Nb at 2.16 Å [NNb₆ octahedron]"}, "lowest_mixture_of_other_formulas": [{"formula": "Nb2N", "space_group": "P-31m", "share_of_atoms": 0.429, "formation_energy_eV_per_atom": -1.052, "structure_is_from": "the Materials Project"}, {"formula": "NbFe5", "space_group": "F-43m", "share_of_atoms": 0.41, "formation_energy_eV_per_atom": -0.019, "structure_is_from": "Alexandria"}, {"formula": "Nb6Fe7", "space_group": "R-3m", "share_of_atoms": 0.162, "formation_energy_eV_per_atom": -0.033, "structure_is_from": "the Materials Project"}], "energy_above_that_mixture_meV_per_atom": -16}, "notes_on_the_results": {"notes": ["The relaxed crystal is itself among the listed phases, one from the Materials Project, and the Materials Project or the COD lists a sample in its space group."]}, "run_times": {"relaxation_and_ground_state": ["The learned potential PET-OMat, first guess at the structure, which DFT may not use (28 atoms): 15 s on 4 vCPUs (AMD EPYC).", "r²SCAN single point, 2 runs (28 atoms): 15 s (5×5×5 k-mesh, light settings) and 18 s (3×3×3 k-mesh, spin-polarised) on 4 vCPUs (AMD EPYC).", "r²SCAN single point, 13 runs (spin-polarised): from 12 s (28 atoms, 5×5×5 k-mesh, light settings) to 2.0 min (56 atoms, 64 k-points, light settings) on 16 vCPUs (AMD EPYC), summing to 7.4 min.", "r²SCAN relaxation, 4 runs (28 atoms, 5×5×5 k-mesh): from 13 s (6 steps) to 44 s (spin-polarised, 6 steps) on 16 vCPUs (AMD EPYC), summing to 2.0 min.", "r²SCAN single point with band energies (28 atoms, 6×6×6 k-mesh, bands at 29 k-points, spin-polarised): 33 s on 16 vCPUs (AMD EPYC).", "Together these used 2.7 vCPU-hours."]}}